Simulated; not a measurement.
{"formula": "Ni12GeSb3", "space_group": "P4/mmm", "property": "relaxed structure and formation energy", "method": {"name": "r²SCAN", "program": "dft", "known_error": "On alloys and other crystals with few anions or none in our tests, it missed measured formation enthalpies by 0.05 eV per atom and volumes by 1.5% on average. Its competing phases and elements may have used any of our builds. Put on one zero, their energies agreed within 0.13 meV per atom in nine of ten, but about one magnetic run in fifty ended in another state."}, "notes": ["A learned potential took the relaxation's first steps, and DFT finished it. No distortion of lower symmetry was looked for, except any that an order of spins or orbitals brings, so the crystal may be unstable against one.", "The values with spin–orbit coupling rest on a further run, with no atom moved. All the others leave it out.", "The hull is built from a list of measured and predicted phases of these elements, in the same method. Most of those were relaxed by a learned potential and then loosely by DFT, which in a few left the potential's cell as it was.", "In our tests the cohesive energies of 22 transition metals missed by 0.4 eV per atom on average, and a compound carries its elements' errors in proportion.", "The states at the Fermi level are averaged over about 0.1 eV.", "A label such as Ni1 counts that element's sites, in the structure's order.", "The formation energy is relative to ferromagnetic fcc Ni, diamond Ge and rhombohedral Sb.", "Our list of phases has no other structure of this formula, so none was compared."], "values": {"formation_energy_eV_per_atom": -0.122, "energy_above_hull_meV_per_atom": 35, "cohesive_energy_eV_per_atom": 4.33, "band_gap_eV": 0.0, "states_at_fermi_level_per_eV_per_atom": 0.77, "unenhanced_sommerfeld_coefficient_mJ_per_K2_per_mol_of_atoms": 1.82, "density_g_per_cm3": 9.73, "volume_Å3_per_atom": 12.19, "magnetic_order": "none", "formation_energy_with_spin_orbit_eV_per_atom": -0.119, "band_gap_with_spin_orbit_eV": 0.0, "states_at_fermi_level_with_spin_orbit_per_eV_per_atom": 0.77, "dimensions_of_bonding": 3, "is_polar": false, "nearest_neighbours_Å": {"Ni–Ge": 2.49, "Ni–Ni": 2.49, "Ni–Sb": 2.59}, "neighbours": {"Ni1": "8 Ni at 2.49 Å and 4 Ge at 2.59 Å [cuboctahedron]", "Ni2, Ni3 and Ni5": "4 Sb at 2.59 to 2.61 Å and 8 Ni at 2.59 to 2.62 Å [cuboctahedron]", "Ni4": "8 Ni (2 at 2.49, 4 at 2.59 and 2 at 2.62 Å), 2 Ge at 2.49 Å and 2 Sb at 2.61 Å [cuboctahedron]", "Ge": "12 Ni (8 at 2.49 and 4 at 2.59 Å) [cuboctahedron]", "Sb1 and Sb2": "12 Ni at 2.59 to 2.61 Å [cuboctahedron]"}, "shortest_distances_of_other_pairs_Å": {"Ge–Sb": 3.56, "Ge–Ge": 3.66, "Sb–Sb": 3.66}, "lowest_mixture_of_other_formulas": [{"formula": "NiSb", "space_group": "P6_3/mmc", "share_of_atoms": 0.375, "formation_energy_eV_per_atom": -0.255, "structure_is_from": "the Materials Project"}, {"formula": "Ni", "share_of_atoms": 0.375}, {"formula": "Ni3Ge", "space_group": "Pm-3m", "share_of_atoms": 0.25, "formation_energy_eV_per_atom": -0.244, "structure_is_from": "the Materials Project"}], "energy_above_that_mixture_meV_per_atom": 35}, "structure": {"cell": {"a": 3.659, "c": 14.565}, "sites": [["Ni", "1a", 0, 0, 0], ["Ni", "1b", 0, 0, 0.5], ["Ni", "2g", 0, 0, 0.2448], ["Ni", "4i", 0, 0.5, 0.1164], ["Ni", "4i", 0, 0.5, 0.3724], ["Ge", "1c", 0.5, 0.5, 0], ["Sb", "1d", 0.5, 0.5, 0.5], ["Sb", "2h", 0.5, 0.5, 0.2441]], "relaxed_in": "r²SCAN", "before_relaxation": {"source": "a calculated one from the Alexandria database", "space_group": "P4/mmm", "cell": {"a": 3.703, "c": 14.71}, "sites": [["Ni", "1a", 0, 0, 0], ["Ni", "1b", 0, 0, 0.5], ["Ni", "2g", 0, 0, 0.2449], ["Ni", "4i", 0, 0.5, 0.1165], ["Ni", "4i", 0, 0.5, 0.3724], ["Ge", "1c", 0.5, 0.5, 0], ["Sb", "1d", 0.5, 0.5, 0.5], ["Sb", "2h", 0.5, 0.5, 0.2443]]}}, "notes_on_the_results": {"notes": ["The relaxed crystal is itself among the listed phases, one from Alexandria.", "No lower state came from starting with parallel or opposed spins. The first, coarse run had moments, which died in the relaxation."]}, "run_times": {"relaxation_and_ground_state": ["The learned potential PET-OMat, first guess at the structure, which DFT may not use (16 atoms): 11 s on 4 vCPUs (AMD EPYC).", "r²SCAN single point, 12 runs (16 atoms): from 13 s to 1.8 min (both of those: 196 k-points, spin-polarised, light settings) on 4 vCPUs, summing to 6.8 min.", "r²SCAN relaxation, 2 runs (16 atoms, 196 k-points, spin-polarised, 6 steps): 39 s to 1.8 min each on 4 vCPUs.", "r²SCAN single point with band energies (16 atoms, 256 k-points, bands at 130 k-points): 26 s on 4 vCPUs (AMD EPYC 9R45).", "r²SCAN single point with density of states (16 atoms, 98 k-points, 784-point k-mesh for the density of states): 21 s on 4 vCPUs (Intel Xeon 6975P-C).", "r²SCAN+SOC single point with density of states (16 atoms, 98 k-points, 784-point k-mesh for the density of states): 83 s on 16 vCPUs (AMD EPYC).", "Together these used 63 vCPU-minutes."]}}